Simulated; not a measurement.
{"property": "core-level binding energies and their shifts (XPS)", "surface": "bare 4H-SiC(11-20)", "species": "ZnEt2 (diethylzinc), after a reaction on the surface. It is split into C2H5Zn (bonded to the surface's C and Si) and C2H5 (bonded to the surface's Si). Within the adsorbate 1 Zn–C bond opened.", "structure_from": "r²SCAN+rVV10 in our DFT code relaxed it, after a search with a learned potential. That search was for the whole adsorbate and met this product on the way, so other products may lie lower, and the barrier to it wasn't calculated. In that functional it lies at -3.57 eV from the clean slab and the free adsorbate.", "series": ["Core levels of the products of the adsorption of ZnEt2 on the bare nonpolar faces of hexagonal semiconductors, changing the compound"], "slab": "The slab was cut from the bulk crystal, with 7 atomic layers and a bare, relaxed back. The lowest 3 are held. The best arrangements from annealing with the learned potential PET-MAD-S were at most 0.01 eV lower in DFT. Here its cell has 56 Si, 60 C, Zn and 10 H in all, on 1.07 nm², which makes 0.93 of the added species per nm².", "definition": "A binding energy is the energy that takes one electron out of that atom's core shell, with the other electrons relaxed and the nuclei held, as in the main line of an X-ray photoelectron spectrum (XPS). It counts from the clean face's vacuum level, with the substrate's own lines held where they are on the clean face, as spectra are aligned in practice. A measured spectrum counts from the sample's Fermi level, and so lies several eV lower, so it's the distances between the lines here, the substrate's included, that compare with one. A shift is this line less the other, so that a positive one is a higher binding energy. Its initial-state part is the change in the depth of the shell's Kohn–Sham level without a hole, and its final-state part is the rest, which is negative where the hole is better screened. Satellites, multiplets and vibrations are left out.", "method": "Plane-wave PAW DFT in VASP 6.6.1, in r²SCAN, HSE06 and PBEsol, all on that one structure, with a cutoff of 450 eV, real-space projectors, Gaussian smearing of 0.05 eV, a shifted 2×2 mesh, and the Coulomb kernel cut off across the vacuum. The PAW files are Si_GW, C, Zn and H. Each energy is the difference of two self-consistent total energies, with and without the hole (ΔSCF). The hole is spherical and has no spin, and the rest of the core is frozen. The runs have no spin. The electron leaves the slab. Our own classical correction turns the thin slab, with a hole in every cell, into a thick solid with one hole. It treats the hole as a charge in a layered dielectric (after Komsa and Pasquarello, Phys. Rev. Lett. 110, 095505, 2013), whose permittivity is the slab's own answer to a field in r²SCAN. With a hole the bands' fillings are held, with few or no empty bands, so VASP's warnings of too few bands and of their order are expected. The energy is minimised until a step gains under 3 meV, or for at most 16 steps (twice, if those still gain over 30), in PBEsol from the ground state's orbitals, and then in each other functional from the last one's. That aims at the state which grows out of the ground state, though where the hole pulls an empty level down, electrons can drift into it. HSE06 took one point of that mesh, plus r²SCAN's change from there to the whole mesh. Charges are Bader's, from critic2, and count the hole's own. They're only a rough guide to a shift, since a hole makes its atom's basin swell, and the border between two atoms of one element moves easily. So a species' gain of Bader electrons overstates what the hole draws from the slab, most of all where its atom is bonded to the surface. A bond here is a distance within about 0.4 Å of the sum of two covalent radii.", "scale": "The calculation gives only differences, so each functional is made to match one measured line of each element, which no shift depends on: Zn 2p3/2 at 1021.8 eV from the Fermi level in zinc (as given by the X-Ray Data Booklet), with HSE06 made to match r²SCAN on ZnMe2 gas instead; C 1s at 290.84 eV in CH4 gas (as given by Wang and Chong, 2025); Si 2p3/2 at 107.1 eV in SiH4 gas (our estimate from the 107.3 eV that Ozaki et al., 2016 give for Si 2p, which we take for the doublet's centre). ", "known_errors": "Our lab check was on bare and ended faces of Si, Ge, diamond and SiC, small organic molecules on Si and Ge, and bare III–V faces. r²SCAN missed 31 measured shifts between two lines of one element in one sample by 0.12 eV on average, or 25% of their mean size (HSE06 by 0.12 eV and PBEsol by 0.14 eV), and by 0.6 at most, and had the right sign in 24 of the 25 of 0.2 eV or more. It missed 6 distances between lines of unlike elements by 0.17 eV on average, or 0.06% (HSE06 by 0.16 eV and PBEsol by 0.24 eV), and by 0.3 at most. In a change of those from one species or surface to another it missed by 0.23 eV, or 25% of the changes' mean size. That met our own marks. It had no case like this one, with such a species on this sort of substrate, so these values' errors may be larger. The scale of Zn is set in a metallic crystal, and carries over to other materials less well. On such scales r²SCAN's binding energies of gases were off from measurements by -0.1 to +0.1 eV for Sn, -1.2 to -0.3 eV for Ti, -1.1 to -0.3 eV for Cr, +0.3 to +0.4 eV for Fe and +0.2 to +0.9 eV for Co (at most 0.3%), and no other element was tested. A distance between such a line and another element's has that error too, and shifts between like compounds should be surer. On the molecules by which we chose the PAW files, r²SCAN's shifts differed on average from those of all-electron PySCF, whose whole core relaxes, by 0.14 eV for Zn (6%; 3 molecules; 0.29 eV in the final-state part alone), 0.05 eV for C (1%; 10 molecules; 0.03 eV in the final-state part alone) and 0.18 eV for Si (7%; 6 molecules; 0.11 eV in the final-state part alone). In tests on a few insulators and semiconductors, a line moved by 0.03 eV on average and 0.16 at most with the holes twice as far apart, at the same coverage (21 holes, in PBEsol); by 0.03 eV on average and 0.10 at most with a thicker slab (9 holes, in PBEsol); by 0.01 eV on average and 0.08 at most with a finer k-mesh (15 holes, in PBEsol); by 0.03 eV on average and 0.13 at most with a cutoff of 600 eV and exact projectors (9 holes, in r²SCAN). Between our thin slabs of one compound, the distance of the substrate's own lines from each other varies by up to about 0.4 eV (0.7 in SrTiO₃). No shift of a surface species from a free molecule was checked against measurements, and such a one also has the error of the face's vacuum level. The lines are for this coverage, and include the field of the species in the other cells. In three PBEsol tests outside metals, a quarter of the coverage moved a line by 0.14 to 0.37 eV, or 14 to 27% of the species' change to the vacuum level. A line also depends on its structure: bonds 0.02 Å shorter moved one molecule's Hf 4f by 0.22 eV.", "substrate": {"about": "Its own lines are of a hole on one atom near the clean slab's middle, which is only 5 Å under its outermost atoms, moved by their initial-state shifts to the mean of that element's atoms there.", "binding_energy_eV": {"Si 2p3/2": {"r²SCAN": 105.53, "HSE06": 105.56, "PBEsol": 105.57}, "C 1s": {"r²SCAN": 287.81, "HSE06": 287.9, "PBEsol": 288.1}}, "standard_deviation_of_those_atoms'_levels_in_r²SCAN_eV": {"Si": 0.1, "C": 0.08}, "electronic_permittivity_in_the_slab's_middle_in_r²SCAN": 7.4, "change_of_the_vacuum_level_from_the_clean_face's_in_r²SCAN_eV": -1.0}, "lines": [{"line": "Zn 2p3/2", "atom": "Zn1", "which_is": "Zn in C2H5Zn, bonded to C, and to 2 C and 2 Si of the surface", "atoms_like_it_with_itself": 1, "bond_lengths_ang": {"C": [2.04], "surface C": [2.06, 2.1], "surface Si": [2.49, 2.55]}, "height_over_the_clean_face's_outermost_heavy_atom_ang": 0.9, "binding_energy_eV": {"r²SCAN": 1027.68, "HSE06": 1027.71, "PBEsol": 1027.58}, "shifts": [{"from": "free ZnEt2's Zn bonded to 2 C", "eV": {"r²SCAN": -0.74, "HSE06": -0.7, "PBEsol": -0.79}, "initial-state_part_in_r²SCAN_eV": 1.34, "final-state_part_in_r²SCAN_eV": -2.08}], "in_r²SCAN": {"bader_charge_without_and_with_the_hole_e": [0.94, 1.42], "species'_gain_of_bader_electrons_with_the_hole": 0.38, "correction_for_the_hole's_images_already_included_eV": 3.02}}, {"line": "C 1s", "atom": "C2", "which_is": "C in C2H5, bonded to 2 H and C, and to Si of the surface", "atoms_like_it_with_itself": 1, "bond_lengths_ang": {"H": [1.09, 1.09], "C": [1.53], "surface Si": [1.89]}, "height_over_the_clean_face's_outermost_heavy_atom_ang": 1.6, "binding_energy_eV": {"r²SCAN": 289.01, "HSE06": 289.03, "PBEsol": 289.09}, "shifts": [{"from": "the substrate's own line", "eV": {"r²SCAN": 1.2, "HSE06": 1.14, "PBEsol": 0.99}, "initial-state_part_in_r²SCAN_eV": 0.1, "final-state_part_in_r²SCAN_eV": 1.1}, {"from": "free ZnEt2's C bonded to 2 H, C and Zn", "eV": {"r²SCAN": -0.45, "HSE06": -0.43, "PBEsol": -0.53}, "initial-state_part_in_r²SCAN_eV": 1.0, "final-state_part_in_r²SCAN_eV": -1.45}], "in_r²SCAN": {"bader_charge_without_and_with_the_hole_e": [-0.69, -1.37], "species'_gain_of_bader_electrons_with_the_hole": 0.25, "correction_for_the_hole's_images_already_included_eV": 3.19}}, {"line": "C 1s", "atom": "C3", "which_is": "C in C2H5Zn, bonded to 2 H, C and Zn, and to Si of the surface", "atoms_like_it_with_itself": 1, "bond_lengths_ang": {"H": [1.1, 1.11], "C": [1.53], "Zn": [2.04], "surface Si": [2.2]}, "height_over_the_clean_face's_outermost_heavy_atom_ang": 2.0, "binding_energy_eV": {"r²SCAN": 289.98, "HSE06": 290.01, "PBEsol": 290.05}, "shifts": [{"from": "the substrate's own line", "eV": {"r²SCAN": 2.17, "HSE06": 2.11, "PBEsol": 1.94}, "initial-state_part_in_r²SCAN_eV": 1.56, "final-state_part_in_r²SCAN_eV": 0.61}, {"from": "free ZnEt2's C bonded to 2 H, C and Zn", "eV": {"r²SCAN": 0.52, "HSE06": 0.54, "PBEsol": 0.43}, "initial-state_part_in_r²SCAN_eV": 2.46, "final-state_part_in_r²SCAN_eV": -1.94}], "in_r²SCAN": {"bader_charge_without_and_with_the_hole_e": [-0.69, -1.31], "species'_gain_of_bader_electrons_with_the_hole": 0.36, "correction_for_the_hole's_images_already_included_eV": 3.19}}, {"line": "C 1s", "atom": "C4", "which_is": "C in C2H5Zn, bonded to 3 H and C", "atoms_like_it_with_itself": 1, "bond_lengths_ang": {"H": [1.09, 1.09, 1.09], "C": [1.53]}, "height_over_the_clean_face's_outermost_heavy_atom_ang": 2.7, "binding_energy_eV": {"r²SCAN": 290.23, "HSE06": 290.25, "PBEsol": 290.19}, "shifts": [{"from": "the substrate's own line", "eV": {"r²SCAN": 2.43, "HSE06": 2.35, "PBEsol": 2.09}, "initial-state_part_in_r²SCAN_eV": 0.81, "final-state_part_in_r²SCAN_eV": 1.62}, {"from": "free ZnEt2's C bonded to 3 H and C", "eV": {"r²SCAN": -0.13, "HSE06": -0.13, "PBEsol": -0.22}, "initial-state_part_in_r²SCAN_eV": 1.44, "final-state_part_in_r²SCAN_eV": -1.57}], "in_r²SCAN": {"bader_charge_without_and_with_the_hole_e": [-0.07, -1.11], "species'_gain_of_bader_electrons_with_the_hole": 0.26, "correction_for_the_hole's_images_already_included_eV": 3.41}}, {"line": "C 1s", "atom": "C5", "which_is": "C in C2H5, bonded to 3 H and C", "atoms_like_it_with_itself": 1, "bond_lengths_ang": {"H": [1.09, 1.09, 1.1], "C": [1.53]}, "height_over_the_clean_face's_outermost_heavy_atom_ang": 2.8, "binding_energy_eV": {"r²SCAN": 290.25, "HSE06": 290.26, "PBEsol": 290.21}, "shifts": [{"from": "the substrate's own line", "eV": {"r²SCAN": 2.44, "HSE06": 2.36, "PBEsol": 2.11}, "initial-state_part_in_r²SCAN_eV": 0.8, "final-state_part_in_r²SCAN_eV": 1.64}, {"from": "free ZnEt2's C bonded to 3 H and C", "eV": {"r²SCAN": -0.12, "HSE06": -0.11, "PBEsol": -0.2}, "initial-state_part_in_r²SCAN_eV": 1.44, "final-state_part_in_r²SCAN_eV": -1.56}], "in_r²SCAN": {"bader_charge_without_and_with_the_hole_e": [0.01, -1.09], "species'_gain_of_bader_electrons_with_the_hole": 0.25, "correction_for_the_hole's_images_already_included_eV": 3.43}}, {"line": "Si 2p3/2", "atom": "Si6", "which_is": "surface Si bonded to 3 C, and to C and Zn of the species", "atoms_like_it_with_itself": 1, "bond_lengths_ang": {"C": [1.86, 1.87, 1.9], "species C": [1.89], "species Zn": [2.49]}, "height_over_the_clean_face's_outermost_heavy_atom_ang": 0.0, "binding_energy_eV": {"r²SCAN": 105.31, "HSE06": 105.33, "PBEsol": 105.34}, "shifts": [{"from": "the substrate's own line", "eV": {"r²SCAN": -0.23, "HSE06": -0.23, "PBEsol": -0.23}, "initial-state_part_in_r²SCAN_eV": -0.41, "final-state_part_in_r²SCAN_eV": 0.18}], "in_r²SCAN": {"bader_charge_without_and_with_the_hole_e": [2.75, 1.69], "correction_for_the_hole's_images_already_included_eV": 2.96}}, {"line": "Si 2p3/2", "atom": "Si7", "which_is": "surface Si bonded to 3 C, and to C and Zn of the species", "atoms_like_it_with_itself": 1, "bond_lengths_ang": {"C": [1.79, 1.8, 1.93], "species C": [2.2], "species Zn": [2.55]}, "height_over_the_clean_face's_outermost_heavy_atom_ang": -0.1, "binding_energy_eV": {"r²SCAN": 105.55, "HSE06": 105.62, "PBEsol": 105.59}, "shifts": [{"from": "the substrate's own line", "eV": {"r²SCAN": 0.02, "HSE06": 0.06, "PBEsol": 0.02}, "initial-state_part_in_r²SCAN_eV": -0.05, "final-state_part_in_r²SCAN_eV": 0.07}], "in_r²SCAN": {"bader_charge_without_and_with_the_hole_e": [2.65, 1.66], "correction_for_the_hole's_images_already_included_eV": 2.94}}, {"line": "C 1s", "atom": "C8", "which_is": "surface C bonded to 3 Si, and to Zn of the species", "atoms_like_it_with_itself": 2, "bond_lengths_ang": {"Si": [1.8, 1.87, 1.89], "species Zn": [2.06]}, "height_over_the_clean_face's_outermost_heavy_atom_ang": 0.0, "binding_energy_eV": {"r²SCAN": 287.74, "HSE06": 287.82, "PBEsol": 288.05}, "shifts": [{"from": "the substrate's own line", "eV": {"r²SCAN": -0.07, "HSE06": -0.07, "PBEsol": -0.05}, "initial-state_part_in_r²SCAN_eV": 0.04, "final-state_part_in_r²SCAN_eV": -0.11}], "in_r²SCAN": {"bader_charge_without_and_with_the_hole_e": [-2.53, -2.25], "range_of_the_like_atoms'_initial-state_shifts_from_this_one_eV": [0.0, 0.09], "correction_for_the_hole's_images_already_included_eV": 2.92}}], "agreement_of_the_functionals": {"shifts_whose_sign_they_agree_on": 10, "shifts_whose_sign_they_disagree_on": 0, "other_shifts_within_0.1_eV_of_zero_in_one_or_more": 2, "their_mean_span": "0.14 eV, or 16% of the shifts' mean size"}, "clean_face's_top_atoms'_binding_energies_in_r²SCAN_eV": ["C bonded to 3 Si, 0.0 Å deep: 287.25", "Si bonded to 3 C, 0.3 Å deep: 105.29", "Si bonded to 4 C, 1.5 Å deep: 105.42", "C bonded to 4 Si, 1.5 Å deep: 287.97"], "structure": {"about": "In Å, with z along the outward normal. The atoms with lines are numbered, and the rest of the species and the slab's nearest atoms follow.", "cell_ang": [[10.652, 0.0, 0.0], [0.0, 10.068, 0.0], [0.0, 0.0, 24.0]], "atoms": ["Zn1 0.00 0.00 0.00", "C2 2.67 1.74 0.72", "C3 -1.35 -1.05 1.12", "C4 -0.50 -2.12 1.82", "C5 1.71 1.54 1.89", "Si6 1.89 1.32 -0.95", "Si7 -1.92 -1.37 -0.98", "C8 1.75 -0.54 -0.95", "H 2.21 1.69 2.85", "H 0.87 2.24 1.85", "H 1.30 0.52 1.93", "H 3.55 1.09 0.84", "H 3.04 2.76 0.72", "H 0.55 -1.83 1.91", "H -0.88 -2.31 2.83", "H -0.56 -3.05 1.25", "H -2.41 -1.32 1.15", "H -1.38 -0.10 1.68", "C -1.80 -3.15 -1.00", "Si 3.33 -1.37 -1.17", "C -3.57 -0.63 -0.94", "C 2.70 1.91 -2.52", "Si 0.89 -1.25 -2.47", "C 0.06 1.86 -0.97", "C -0.88 -0.64 -2.44", "C 1.74 4.40 -0.97", "C -5.28 1.93 -1.06", "Si 0.16 3.63 -1.17", "Si -0.87 1.25 -2.48", "Si -4.45 -1.27 -2.42", "Si -3.37 -3.92 -1.17", "Si -6.22 1.26 -2.49", "Si 2.67 3.77 -2.46", "Si -0.89 -3.79 -2.44", "Si -1.78 -1.29 -4.01", "Si -3.73 1.10 -1.18", "C 4.42 -0.62 -2.47", "Si 1.78 1.25 -4.03", "C 1.77 -0.64 -4.03", "C 3.49 -3.11 -1.02", "C 0.87 -3.14 -2.48", "Si -5.13 3.66 -1.23"]}, "run_times": ["the ground state of a slab in VASP, in PBEsol and then r²SCAN, with its answer to a field (127 atoms): 484 s on 16 vCPUs (AMD EPYC).", "the ground state of a slab in VASP, in PBEsol and then r²SCAN and then HSE06 (127 atoms): 1,045 s on 16 vCPUs (Intel Xeon).", "a core hole of a slab in VASP, in PBEsol and then r²SCAN, 8 runs (127 atoms): 290 to 511 s each on 16 vCPUs (AMD EPYC, Intel Xeon).", "a core hole of a slab in VASP, in PBEsol and then r²SCAN and then HSE06, 8 runs (127 atoms): 660 to 998 s each on 16 vCPUs (AMD EPYC, Intel Xeon)."]}